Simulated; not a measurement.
{"formula": "HfTi4Ta3N8", "space_group": "R-3m", "property": "optical response and colour of a metal", "method": {"name": "r²SCAN", "program": "dft", "known_error": "In our tests on 21 metals, its reflectance near 633 nm missed the measured one by 4 percentage points in the median, but by 19 to 28 in copper, TiN and AuAl₂, and in an earlier test by 38 in VN."}, "notes": ["The spectrum is that of independent particles, without local fields or spin–orbit coupling. The free electrons' damping isn't calculated, but taken as 0.1 eV. The transitions between bands are smeared by 0.1 eV, and their lifetimes, which would smooth peaks and dips, are left out.", "A reflectance is a flat surface's at normal incidence, and the colour is that of its mirror reflection in daylight. They and ε are means over polarisations. The film is free-standing and has that mean ε, and the sunlight is AM1.5G. The sphere is far smaller than the wavelength, and a value for a range is a mean over photon energy.", "The lowest plasmon is taken as the first energy at which ε₁ rises through zero with an ε₂ under 2, or under 5 if that zero is sharp. The strongest peak of energy loss can lie far higher. Over 8 eV ε₁ often grazes zero, so the plasmon can be many eV wide, and another zero could have counted. Its energy hasn't been tested against measurement."], "structure": {"cell": {"a": 6.129, "c": 15.043}, "sites": [["Hf", "3a", 0, 0, 0], ["Ti", "3b", 0, 0, 0.5], ["Ti", "9d", 0.5, 0, 0.5], ["Ta", "9e", 0.5, 0, 0], ["N", "6c", 0, 0, 0.2473], ["N", "18h", 0.1655, 0.8345, 0.5803]], "relaxed_in": "r²SCAN", "starting_structure": "a calculated one from the Alexandria database"}, "values": {"unscreened_plasma_energy_of_free_electrons_eV": 7.88, "polarisation_of_plasmon_and_onset": "none, as they are those of the mean ε", "lowest_plasmon_eV": 15.75, "interband_onset_eV": null, "reflectance_percent": {"450 nm": 71, "550 nm": 87, "633 nm": 91, "650 nm": 91}, "permittivity_at_633_nm": {"ε1": -18, "ε2": 3.9}, "interband_ε2": {"0.5 eV": 63, "0.75 eV": 19, "1 eV": 9.1, "1.25 eV": 5.8, "1.5 eV": 4.7, "2 eV": 2.9, "3 eV": 2.3, "5 eV": 4.4}, "plasmonic_quality_−ε1/ε2_at_633_nm": 4.5, "colour_CIELAB": {"L*": 94, "a*": -2, "b*": 12, "C*": 12}, "sunlight_absorbed_by_an_opaque_piece_percent": 14, "daylight_through_a_10_nm_film_percent": 52, "width_of_hyperbolic_range_eV": 0.0, "absorption_of_a_small_sphere_in_water_um2_per_um3": {"400 to 700 nm": 45, "700 to 1350 nm": 0.93}, "mean_interband_ε2_from_800_to_2500_nm": 15}, "ground_state": {"method": "r²SCAN", "program": "dft", "energy_above_hull_meV_per_atom": 130, "magnetic_order": "none"}, "notes_on_the_results": {"notes": ["The free electrons' plasma energy is 7.88 eV (7.8 across c and 8.0 along c). The mean ε₁ first rises through zero at 3.46 eV, but with an ε₂ of 2.6 that is too damped to count as a plasmon. With such a loss a zero counts only if its width is under a fifth of its energy, and this one's width is 0.93 eV. The lowest zero that is sharp, or has little loss, is the plasmon at 15.75 eV.", "The mean ε₂ of the transitions between bands is already over 1 at 0.3 eV, the lowest energy that is looked at, so no onset is given. A clear window, in which it stays under 1 just above the plasmon, is looked for only where the plasmon lies under 5 eV.", "Between 0.5 and 5 eV, a small sphere of it in water absorbs with its most prominent peak at 2.95 eV, where its cross-section for each volume is 125 μm² per μm³ and ε is −3.4 + 2.2i. The sphere's plasmon needs ε₁ near −3.5 and a small ε₂."]}, "run_times": {"this_property": ["r²SCAN single point with independent-particle optics (16 atoms, 7×7×7 k-mesh, 176 bands, k·p interpolation between the k-points): 2.2 min on 4 vCPUs (Intel Xeon)."]}}